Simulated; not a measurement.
{"formula": "Hf2ZrTaCo8", "space_group": "R3m", "property": "orbital make-up of the electronic states", "method": {"name": "r²SCAN, with Löwdin's projections of the states", "program": "our DFT code", "known_error": "In our tests on 61 crystals, our DFT code and VASP agreed within 0.05 eV on a centre and 1 point on a share nine times in ten, but another choice of orbitals often changes a share by 10 to 60% of itself, and typically moves a centre by 0.1 eV, or by 0.3 for an early metal's d and 0.7 for a metal's p."}, "notes": ["Our DFT code projects the states on free atoms' orbitals, made orthogonal by Löwdin's method, and our own script averages over energy, so counts and shares are approximate.", "A shell's centre is the mean energy of the middle 80% of its filled states, over all its element's atoms, and its marks are the means around their 10% and 90% points. Its count includes its share of the bonds, so a formally empty shell has one too.", "Energies are from the Fermi level, and states are counted down to −12 eV, or −17 for Hf 5d, Zr 4d and Ta 5d. A shell may have gaps between its marks, so its centre is a mean and needn't be a level. Weight in a distant band can pull a mark far out, and the centre too.", "Densities of states are of both spins, and are converged to about 5%, except beside narrow peaks and in dips. Those at the Fermi level are averaged over about 0.1 eV, so beside a steep edge they take in its tail.", "The rest of the states lies in shells that aren't named, such as most elements' outer s, or in no orbital, as between the atoms. Most metals' empty p shells aren't projected on, so their neighbours' counts and shares take in part of that weight.", "These states are calculated without spin–orbit coupling, which would split Hf 5d and Ta 5d.", "The remaining notes are on the crystal's structure and ground state.", "r²SCAN puts the magnetic metals Cr, Fe and Co too low in energy beside many of their compounds, so one that has been made can seem unstable, most of all where that element is among its competing phases.", "r²SCAN can give a metal moments that are too large, or that the real one lacks, and can choose the wrong order."], "values": {"filled_shells": {"Hf 5d": {"electrons_per_atom": 3.2, "centre_eV": -2.83, "lower_mark_eV": -5.1, "upper_mark_eV": -0.7}, "Zr 4d": {"electrons_per_atom": 3.2, "centre_eV": -2.76, "lower_mark_eV": -5.1, "upper_mark_eV": -0.5}, "Ta 5d": {"electrons_per_atom": 4.1, "centre_eV": -2.63, "lower_mark_eV": -4.9, "upper_mark_eV": -0.4}, "Co 3d": {"electrons_per_atom": 7.8, "centre_eV": -2.61, "lower_mark_eV": -4.4, "upper_mark_eV": -0.9}}, "states_at_the_fermi_level_per_eV_per_atom": 0.64, "mean_states_per_eV_per_atom_in_ranges_from_the_fermi_level": {"−1.5 to 0 eV": 0.88, "−0.3 to 0 eV": 0.71, "0 to 0.3 eV": 0.77, "0 to 1.5 eV": 1.19}, "shares_at_the_fermi_level_percent": {"Co 3d": 45, "Ta 5d": 20, "Hf 5d": 14, "Zr 4d": 11, "the rest": 10}, "states_at_the_fermi_level_per_eV_per_atom_of_its_element": {"Hf 5d": 0.55, "Zr 4d": 0.82, "Ta 5d": 1.52, "Co 3d": 0.43}}, "structure": {"cell": {"a": 4.859, "c": 23.76}, "sites": [["Hf", "3a", 0, 0, 0], ["Hf", "3a", 0, 0, 0.377], ["Zr", "3a", 0, 0, 0.5036], ["Ta", "3a", 0, 0, 0.8754], ["Co", "3a", 0, 0, 0.1897], ["Co", "3a", 0, 0, 0.6894], ["Co", "9b", 0.1664, 0.8336, 0.773], ["Co", "9b", 0.1667, 0.8333, 0.2725]], "relaxed_in": "r²SCAN", "starting_structure": "a calculated one, made by putting other elements into a structure from the Materials Project or the Crystallography Open Database and relaxing it with the learned potential PET-OMat"}, "ground_state": {"method": "r²SCAN", "program": "our DFT code", "energy_above_hull_meV_per_atom": 63, "magnetic_order": "ferromagnetic"}, "notes_on_the_results": {"notes": ["Within 1.5 eV of the Fermi level the density of states, per eV and atom and averaged over about 0.1 eV, is highest (1.87) at +0.60 eV. It stays above half of that from +0.23 to +1.08 eV. Within 1.5 eV of the Fermi level it is lowest (0.64) at the Fermi level."]}, "run_times": {"this_property": ["Our DFT code, r²SCAN single point with density of states (12 atoms, 9×9×9 k-mesh, 16×16×16 k-mesh for the density of states, spin-polarised): 4.2 min on 16 vCPUs (AMD EPYC)."]}}